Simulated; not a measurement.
{"formula": "YNi(SO4)(OH)3", "space_group": "Pnma", "property": "electric field gradients and quadrupole couplings", "method": {"name": "r²SCAN+U (U = 2.4 eV on Ni)", "program": "our DFT code", "known_error": "In our tests on 74 crystals, none a known magnet or with a U, 83 quadrupole couplings lay typically 10% from the measured ones, but small ones can be far off, and in four salts with nearly degenerate d orbitals Fe's Mössbauer splittings were mostly 1.6 to 3 times too large."}, "notes": ["The gradients are for atoms at rest. Vzz is the tensor's principal value of largest size. A coupling is the size of eQVzz/h, for the isotope's tabulated quadrupole moment Q (Stone, IAEA, INDC(NDS)-0833, 2021). A site's number counts its element's sites in the structure's order.", "The gradient at Ni is less sure than the known error says. In our repeats of gradients over 0.3 × 10²¹ V/m² that passed our other checks, our DFT code's and VASP's sizes differed by over a quarter at 17 of 48 sites of Ni and 12 of 44 of Ir, against 4% of all others.", "The gradients are those of the magnetic state, whose order, uneven filling of the orbitals or slight distortion can give a site a gradient or an asymmetry that the structure's symmetry forbids. Where it makes a site's atoms differ, the largest is given. An NQR line leaves out the hyperfine field of that order, which would split it.", "Our tests had no ²H. Where water or a CH₃, NH₃ or NH₄ group turns, a measured coupling is an average, and can be far smaller.", "The remaining notes are on the crystal's structure and ground state.", "In our tests on oxides of divalent Mn or Ni, the gap in r²SCAN with a U was mostly too narrow, by up to 1.8 eV.", "r²SCAN+U can choose the wrong magnetic order, or give one to a crystal that really has none."], "values": {"sites": {"Y": {"Vzz_1e21_V_per_m2": -14.8, "asymmetry": 0.07}, "Ni": {"Vzz_1e21_V_per_m2": 5.27, "asymmetry": 0.59, "isotope": "61Ni", "quadrupole_coupling_size_MHz": 20.6, "highest_NQR_line_MHz": 10.9}, "H1": {"Vzz_1e21_V_per_m2": 3.71, "asymmetry": 0.02, "isotope": "2H", "quadrupole_coupling_size_MHz": 0.257, "highest_NQR_line_MHz": 0.194}, "H2": {"Vzz_1e21_V_per_m2": 3.9, "asymmetry": 0.02, "isotope": "2H", "quadrupole_coupling_size_MHz": 0.269, "highest_NQR_line_MHz": 0.204}, "S": {"Vzz_1e21_V_per_m2": -1.02, "asymmetry": 0.41, "isotope": "33S", "quadrupole_coupling_size_MHz": 1.71, "highest_NQR_line_MHz": 0.882}, "O1": {"Vzz_1e21_V_per_m2": 13.9, "asymmetry": 0.3, "Vzz_axis": "towards a neighbouring S", "isotope": "17O", "quadrupole_coupling_size_MHz": 8.62, "highest_NQR_line_MHz": 2.54}, "O2": {"Vzz_1e21_V_per_m2": 9.33, "asymmetry": 0.53, "Vzz_axis": "towards a neighbouring H", "isotope": "17O", "quadrupole_coupling_size_MHz": 5.77, "highest_NQR_line_MHz": 1.65}, "O3": {"Vzz_1e21_V_per_m2": 13.1, "asymmetry": 0.1, "Vzz_axis": "towards a neighbouring S", "isotope": "17O", "quadrupole_coupling_size_MHz": 8.13, "highest_NQR_line_MHz": 2.43}, "O4": {"Vzz_1e21_V_per_m2": 10.2, "asymmetry": 0.23, "Vzz_axis": "towards a neighbouring H", "isotope": "17O", "quadrupole_coupling_size_MHz": 6.33, "highest_NQR_line_MHz": 1.88}, "O5": {"Vzz_1e21_V_per_m2": 14.0, "asymmetry": 0.27, "Vzz_axis": "towards a neighbouring S", "isotope": "17O", "quadrupole_coupling_size_MHz": 8.68, "highest_NQR_line_MHz": 2.57}}}, "structure": {"cell": {"a": 6.965, "b": 7.249, "c": 10.301}, "sites": [["Y", "4c", 0.2395, 0.25, 0.1977], ["Ni", "4a", 0, 0, 0], ["H", "4c", 0.23, 0.25, 0.9264], ["H", "8d", 0.0235, 0.0485, 0.7622], ["S", "4c", 0.1205, 0.25, 0.5542], ["O", "4c", 0.0517, 0.25, 0.4171], ["O", "4c", 0.1268, 0.25, 0.9901], ["O", "4c", 0.4602, 0.25, 0.853], ["O", "8d", 0.0467, 0.5665, 0.8081], ["O", "8d", 0.2372, 0.082, 0.576]], "relaxed_in": "r²SCAN+U (U = 2.4 eV on Ni)", "starting_structure": "a measured one from the Crystallography Open Database"}, "ground_state": {"method": "r²SCAN+U", "program": "our DFT code", "energy_above_hull_meV_per_atom": 0, "magnetic_order": "antiferromagnetic"}, "notes_on_the_results": {"notes": ["By Löwdin's projections, O1's p orbital along the axis of Vzz holds 1.44 electrons, and the two across it 1.79 each on average; O3's p orbital along the axis of Vzz holds 1.45 electrons, and the two across it 1.77 each on average; O5's p orbital along the axis of Vzz holds 1.46 electrons, and the two across it 1.80 each on average. These counts move charge from anions to cations, so they compare only between sites with like neighbours, and to about 0.03 electron. In our tests such counts followed large changes of a gradient, but not always those of about 10%."]}, "run_times": {"this_property": ["Our DFT code, r²SCAN+U single point with electric field gradients (52 atoms, 90 k-points, spin-polarised): 91 s on 16 vCPUs (AMD EPYC).", "Our DFT code, r²SCAN+U single point (52 atoms, 90 k-points, spin-polarised): 1.9 min on 16 vCPUs (AMD EPYC).", "Together these used 54 vCPU-minutes."]}}